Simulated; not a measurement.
{"formula": "Al(OH)2I·2H2O", "space_group": "C2/c", "property": "electric field gradients and quadrupole couplings", "method": {"name": "r²SCAN+rVV10", "program": "dft", "known_error": "In our tests on 74 crystals, 83 quadrupole couplings of various elements lay typically 10% from the measured ones, and within 25% four times in five, though small ones can be far off."}, "notes": ["The gradients are for atoms at rest. Vzz is the tensor's principal value of largest size. A coupling is the size of eQVzz/h, for the isotope's tabulated quadrupole moment Q (Stone, IAEA, INDC(NDS)-0833, 2021). A site's number counts its element's sites in the structure's order.", "Spin–orbit coupling is left out, which can move the gradients at and beside I. In our tests it moved some heavy elements' by next to nothing, and Bi's in Bi₂Se₃ by over half.", "Our tests had no ²H. Where water or a CH₃, NH₃ or NH₄ group turns, a measured coupling is an average, and can be far smaller.", "The remaining notes are on the crystal's structure and ground state.", "The gap in r²SCAN+rVV10 is typically 20 to 30% too narrow, by our tests.", "With spin–orbit coupling a gap in r²SCAN+rVV10 is usually too narrow, so it needn't be nearer the real one than the gap without."], "values": {"sites": {"Al": {"Vzz_1e21_V_per_m2": -1.5, "asymmetry": 0.52, "isotope": "27Al", "quadrupole_coupling_size_MHz": 5.3, "highest_NQR_line_MHz": 1.52}, "O1": {"Vzz_1e21_V_per_m2": 12.4, "asymmetry": 0.59, "isotope": "17O", "quadrupole_coupling_size_MHz": 7.67, "highest_NQR_line_MHz": 2.17}, "O2": {"Vzz_1e21_V_per_m2": -15.0, "asymmetry": 0.62, "isotope": "17O", "quadrupole_coupling_size_MHz": 9.28, "highest_NQR_line_MHz": 2.62}, "H1": {"Vzz_1e21_V_per_m2": 3.53, "asymmetry": 0.14, "isotope": "2H", "quadrupole_coupling_size_MHz": 0.244, "highest_NQR_line_MHz": 0.191}, "H2": {"Vzz_1e21_V_per_m2": 4.26, "asymmetry": 0.06, "isotope": "2H", "quadrupole_coupling_size_MHz": 0.294, "highest_NQR_line_MHz": 0.225}, "H3": {"Vzz_1e21_V_per_m2": 3.73, "asymmetry": 0.13, "isotope": "2H", "quadrupole_coupling_size_MHz": 0.258, "highest_NQR_line_MHz": 0.202}, "I": {"Vzz_1e21_V_per_m2": 5.37, "asymmetry": 0.65, "Vzz_axis": "at 82° to the line to its nearest atom, an H", "isotope": "127I", "quadrupole_coupling_size_MHz": 89.4, "highest_NQR_line_MHz": 25.1}}}, "structure": {"cell": {"a": 9.546, "b": 13.448, "c": 5.171, "beta": 121.73}, "sites": [["Al", "4e", 0, 0.0489, 0.25], ["O", "8f", 0.122, 0.0396, 0.6691], ["O", "8f", 0.1388, 0.1605, 0.2744], ["H", "8f", 0.0899, 0.2127, 0.1188], ["H", "8f", 0.2239, 0.0721, 0.8126], ["H", "8f", 0.2455, 0.1457, 0.2998], ["I", "4e", 0, 0.6468, 0.25]], "relaxed_in": "r²SCAN+rVV10", "starting_structure": "a measured one from the Crystallography Open Database"}, "ground_state": {"method": "r²SCAN+rVV10", "program": "dft", "energy_above_hull_meV_per_atom": 0, "magnetic_order": "none"}, "notes_on_the_results": {"notes": ["By Löwdin's projections, I's p orbital along the axis of Vzz holds 1.83 electrons, and the two across it 1.87 each on average. These counts move charge from anions to cations, so they compare only between sites with like neighbours, and to about 0.03 electron. In our tests an imbalance of under 0.2 electron followed the gradient poorly."]}, "run_times": {"this_property": ["r²SCAN+rVV10 single point with electric field gradients (24 atoms, 135 k-points): 9 s on 16 vCPUs (AMD EPYC).", "r²SCAN+rVV10 single point (24 atoms, 135 k-points): 12 s on 16 vCPUs (AMD EPYC).", "Together these used 5.6 vCPU-minutes."]}}